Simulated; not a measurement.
{"formula": "HfVCr", "space_group": "Imma", "property": "relaxed structure and formation energy", "method": {"name": "r²SCAN", "program": "dft", "known_error": "On magnetic metals in our tests, it missed measured formation enthalpies by 0.08 eV per atom and volumes by 2% on average. Its competing phases and elements may have used any of our builds. Put on one zero, their energies agreed within 0.13 meV per atom in nine of ten, but about one magnetic run in fifty ended in another state."}, "notes": ["A learned potential took the relaxation's first steps, and DFT finished it. No distortion of lower symmetry was looked for, except any that an order of spins or orbitals brings, so the crystal may be unstable against one.", "The values with spin–orbit coupling rest on a further run, with no atom moved and the spins started along c. All the others leave it out.", "The hull is built from a list of measured and predicted phases of these elements, in the same method. Most of those were relaxed by a learned potential and then loosely by DFT, which in a few left the potential's cell as it was.", "In our tests the cohesive energies of 22 transition metals missed by 0.4 eV per atom on average, and a compound carries its elements' errors in proportion.", "The states at the Fermi level are averaged over about 0.1 eV.", "Our list of phases has no other structure of this formula, so none was compared.", "r²SCAN puts the magnetic metals Cr, Fe and Co too low in energy beside many of their compounds, so one that has been made can seem unstable, most of all where that element is among its competing phases. In our tests, the formation energies of CoSb, Co₂P, Zr₂Co, HfCo₂, FeGe, FeSi and Cr₃Si lay about 0.1 to 0.2 eV per atom above measured ones, but those of Pt's alloys with Cr or Fe (CrPt₃, FePt, FePt₃ and Fe₃Pt) lay about as far below.", "r²SCAN can give a metal moments that are too large, or that the real one lacks, and can choose the wrong order."], "caution": "Some of these results are doubtful; see the notes after them.", "structure": {"cell": {"a": 5.069, "b": 5.143, "c": 7.354}, "sites": [["Hf", "4e", 0, 0.25, 0.6259], ["V", "4a", 0, 0, 0], ["Cr", "4c", 0.25, 0.25, 0.25]], "relaxed_in": "r²SCAN", "before_relaxation": {"source": "a calculated one from the Open Quantum Materials Database", "space_group": "Imma", "cell": {"a": 4.968, "b": 5.189, "c": 7.139}, "sites": [["Hf", "4e", 0, 0.25, 0.6229], ["V", "4a", 0, 0, 0], ["Cr", "4c", 0.25, 0.25, 0.25]]}}, "values": {"formation_energy_eV_per_atom": 0.032, "energy_above_hull_meV_per_atom": 32, "cohesive_energy_eV_per_atom": 4.81, "band_gap_eV": 0.0, "states_at_fermi_level_per_eV_per_atom": 1.44, "unenhanced_sommerfeld_coefficient_mJ_per_K2_per_mol_of_atoms": 3.4, "density_g_per_cm3": 9.75, "volume_Å3_per_atom": 15.98, "magnetic_order": "antiferromagnetic", "kind_of_order_is_decided_in_this_method": true, "net_moment_μB_per_formula_unit": 0.0, "formation_energy_with_spin_orbit_eV_per_atom": 0.025, "band_gap_with_spin_orbit_eV": 0.0, "states_at_fermi_level_with_spin_orbit_per_eV_per_atom": 1.37, "dimensions_of_bonding": 3, "is_polar": false, "nearest_neighbours_Å": {"Cr–Cr": 2.53, "V–V": 2.57, "Hf–V": 2.99}, "neighbours": {"Hf": "6 V (4 at 2.99 and 2 at 3.04 Å), 6 Cr (4 at 3.01 and 2 at 3.04 Å) and 4 Hf (2 at 3.12 and 2 at 3.17 Å)", "V": "2 V at 2.57 Å, 4 Cr at 2.58 Å and 6 Hf (4 at 2.99 and 2 at 3.04 Å) [icosahedron]", "Cr": "2 Cr at 2.53 Å, 4 V at 2.58 Å and 6 Hf (4 at 3.01 and 2 at 3.04 Å) [icosahedron]"}, "lowest_mixture_of_other_formulas": [{"formula": "Cr", "share_of_atoms": 0.333}, {"formula": "Hf", "share_of_atoms": 0.333}, {"formula": "V", "share_of_atoms": 0.333}], "energy_above_that_mixture_meV_per_atom": 32}, "notes_on_the_results": {"notes": ["The formation energy is relative to hcp Hf, bcc V and antiferromagnetic bcc Cr.", "The relaxed crystal is itself among the listed phases, one from OQMD.", "In its magnetic order, a distortion strains the crystal by up to 0.5%, which is averaged out in the structure that is given."]}, "run_times": {"relaxation_and_ground_state": ["The learned potential PET-OMat, first guess at the structure, which DFT may not use (6 atoms): 10 s on 4 vCPUs (AMD EPYC).", "r²SCAN single point, 3 runs (6 atoms, spin-polarised): from 31 s (5×5×5 k-mesh) to 4.5 min (432 k-points, light settings) on 4 vCPUs (AMD EPYC), summing to 6.1 min.", "r²SCAN single point, 2 runs (12 atoms, 256 k-points, spin-polarised, light settings): 65 to 69 s each on 16 vCPUs (AMD EPYC).", "r²SCAN relaxation, 8 runs (6 atoms, spin-polarised): from 15 s (432 k-points, 6 steps) to 2.9 min (10×10×10 k-mesh, 6 steps) on 16 vCPUs (AMD EPYC), summing to 9.6 min.", "r²SCAN single point, 10 runs (6 atoms): from 8 s (8×8×8 k-mesh, light settings) to 38 s (10×10×10 k-mesh, spin-polarised) on 4 vCPUs (AMD EPYC), summing to 4.2 min.", "r²SCAN single point, 12 runs (spin-polarised): from 13 s (6 atoms, 432 k-points, light settings) to 38 s (12 atoms, 256 k-points, light settings) on 16 vCPUs (AMD EPYC), summing to 4.8 min.", "r²SCAN single point with band energies, 2 runs (6 atoms, 10×10×10 k-mesh, spin-polarised): 52 s (bands at 578 k-points) and 80 s (bands at 577 k-points) on 16 vCPUs (AMD EPYC).", "r²SCAN single point with density of states (6 atoms, 6×6×6 k-mesh, 12×12×12 k-mesh for the density of states, spin-polarised): 27 s on 16 vCPUs (AMD EPYC).", "r²SCAN+SOC single point with density of states (6 atoms, 6×6×6 k-mesh, 12×12×12 k-mesh for the density of states): 54 s on 16 vCPUs (AMD EPYC).", "Together these used 6.1 vCPU-hours."]}}